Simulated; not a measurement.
{"series": "AlH(CH3)Cl*, on the clean faces of conductors", "what_changes": "the face", "about": "These values are gathered from the members' own records, and the series may have further members that aren't given here. A pair of members is compared in the methods that have both. The methods disagree on it if two put it in opposite orders, each by more than any stated margin, and it's otherwise too close to tell if one is within that margin. Signs are counted likewise. A percentage is null where the mean size is within the margin. Agreement between methods doesn't show that they're right.", "quantities": [{"quantity": "the energy of AlH(CH3)Cl(g) → AlH(CH3)Cl*, in eV", "methods_and_checks": ["Plane-wave PAW DFT. rev-vdW-DF2 made the structures and vibrations, from starts that learned potentials proposed, and r²SCAN+rVV10, optB88-vdW and RPBE are single points on those structures. optB88-vdW is close kin to rev-vdW-DF2, so their agreement shows little, and RPBE has no dispersion, so it binds large fragments too weakly. A star marks what is adsorbed. Each fragment is alone in its cell on a clean face, where a film that grows is crowded and rough. Energies are electronic, with no zero-point energy unless they say so. Against 9 binding energies of H, O and small molecules on Ru, Rh and Ir, derived from measurements, the mean absolute error was 0.33 eV (29% of the mean size) in rev-vdW-DF2, 0.49 (43%) in r²SCAN+rVV10, 0.33 (29%) in optB88-vdW and 0.29 (25%) in RPBE. In rev-vdW-DF2, all of them were too strong. RPBE's error is mostly that of NH₃ and two alkanes, which it binds too weakly or not at all. In rev-vdW-DF2, 7 differences between them of over 0.2 eV (0.61 on average) were 25% off, and 100% had the right sign. So rev-vdW-DF2 missed our pass mark (0.2 eV and 25%, with differences under 50% off and 85% right in sign). Trends between faces are barely tested. No measured case had a halogen, a precursor or a large ligand, or was on Mo or a compound. In all 26 whole reactions that were checked against tabulated enthalpies (of metal halides, carbonyls and RuO₄), all four methods put the way from the gaseous precursor to the film too far uphill, by a mean 1.6 to 1.9 eV a molecule (47% to 57% of the mean size). Their spread doesn't show this error, and how it's shared among the steps is unknown."], "members": [{"member": "Al₃Sc(111)", "note": "In DFT 1 of its 5 starts didn't stay whole, and the lowest of those became AlH(CH3)* + Cl*, so this minimum may be a high and short-lived one, whose energy is no guide to how strongly the face binds it.", "rev-vdW-DF2": -1.71, "r²SCAN+rVV10": -1.87, "optB88-vdW": -1.71, "RPBE": -1.02}, {"member": "Al₃Ta(110)", "rev-vdW-DF2": -2.0, "r²SCAN+rVV10": -2.21, "optB88-vdW": -1.97, "RPBE": -1.33}, {"member": "Al₃Ti(110)", "note": "In DFT 1 of its 5 starts didn't stay whole, and the lowest of those became Al(CH3)Cl* + H*, so this minimum may be a high and short-lived one, whose energy is no guide to how strongly the face binds it.", "rev-vdW-DF2": -1.79, "r²SCAN+rVV10": -1.97, "optB88-vdW": -1.75, "RPBE": -1.13}, {"member": "CoAl(110)", "note": "In DFT 2 of its 3 starts didn't stay whole, and the lowest of those became Al(CH3)Cl* + H*, so this minimum may be a high and short-lived one, whose energy is no guide to how strongly the face binds it.", "rev-vdW-DF2": -2.73, "r²SCAN+rVV10": -3.04, "optB88-vdW": -2.65, "RPBE": -1.96}, {"member": "IrAl(110)", "rev-vdW-DF2": -3.05, "r²SCAN+rVV10": -3.44, "optB88-vdW": -2.97, "RPBE": -2.31}, {"member": "NiAl(100)", "rev-vdW-DF2": -2.53, "r²SCAN+rVV10": -2.78, "optB88-vdW": -2.56, "RPBE": -1.86}, {"member": "NiAl(110)", "rev-vdW-DF2": -1.94, "r²SCAN+rVV10": -2.27, "optB88-vdW": -1.87, "RPBE": -1.19}, {"member": "Ni₂Al₃(10-11)", "rev-vdW-DF2": -2.3, "r²SCAN+rVV10": -2.44, "optB88-vdW": -2.35, "RPBE": -1.73}, {"member": "RhAl(110)", "rev-vdW-DF2": -2.65, "r²SCAN+rVV10": -2.97, "optB88-vdW": -2.57, "RPBE": -1.88}, {"member": "RuAl(100)", "rev-vdW-DF2": -2.28, "r²SCAN+rVV10": -2.49, "optB88-vdW": -2.3, "RPBE": -1.61}, {"member": "RuAl(110)", "rev-vdW-DF2": -2.92, "r²SCAN+rVV10": -3.28, "optB88-vdW": -2.82, "RPBE": -2.11}, {"member": "γ-TiAl(110)", "rev-vdW-DF2": -1.78, "r²SCAN+rVV10": -2.0, "optB88-vdW": -1.77, "RPBE": -1.19}, {"member": "η₂-CuAl(001)", "rev-vdW-DF2": -2.06, "r²SCAN+rVV10": -2.27, "optB88-vdW": -2.1, "RPBE": -1.37}, {"member": "θ-CuAl₂(001)", "rev-vdW-DF2": -1.75, "r²SCAN+rVV10": -1.95, "optB88-vdW": -1.78, "RPBE": -1.18}, {"member": "θ-CuAl₂(101)", "rev-vdW-DF2": -1.46, "r²SCAN+rVV10": -1.64, "optB88-vdW": -1.46, "RPBE": -0.78}], "agreement": {"margin": 0.05, "all methods but RPBE": {"on_each_member's_sign": {"agree": 15, "disagree": 0}, "on_each_pair's_order": {"agree": 96, "disagree": 1, "too_close_to_tell": 8}}, "all methods": {"on_each_member's_sign": {"agree": 15, "disagree": 0}, "on_each_pair's_order": {"agree": 93, "disagree": 1, "too_close_to_tell": 11}}, "r²SCAN+rVV10 against rev-vdW-DF2": {"on_each_member's_sign": {"agree": 15, "disagree": 0}, "on_each_pair's_order": {"agree": 98, "disagree": 1, "too_close_to_tell": 6}, "mean_difference": -0.245, "mean_absolute_difference_as_percent_of_the_mean_size": 11.1, "mean_absolute_difference_in_changes_between_members_as_percent_of_their_mean_size": 15.6}, "optB88-vdW against rev-vdW-DF2": {"on_each_member's_sign": {"agree": 15, "disagree": 0}, "on_each_pair's_order": {"agree": 98, "disagree": 0, "too_close_to_tell": 7}, "mean_difference": 0.0213, "mean_absolute_difference_as_percent_of_the_mean_size": 2.0, "mean_absolute_difference_in_changes_between_members_as_percent_of_their_mean_size": 10.5}, "RPBE against rev-vdW-DF2": {"on_each_member's_sign": {"agree": 15, "disagree": 0}, "on_each_pair's_order": {"agree": 96, "disagree": 0, "too_close_to_tell": 9}, "mean_difference": 0.687, "mean_absolute_difference_as_percent_of_the_mean_size": 31.3, "mean_absolute_difference_in_changes_between_members_as_percent_of_their_mean_size": 14.7}}}]}